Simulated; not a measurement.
{"formula": "SrIrPdGaSn", "space_group": "P4/nmm", "property": "orbital make-up of the electronic states", "method": {"name": "r²SCAN, with Löwdin's projections of the states", "program": "our DFT code", "known_error": "In our tests on 61 crystals, our DFT code and VASP agreed within 0.05 eV on a centre and 1 point on a share nine times in ten, but another choice of orbitals often changes a share by 10 to 60% of itself, and typically moves a centre by 0.1 eV, or by 0.3 for an early metal's d and 0.7 for a metal's p."}, "notes": ["Our DFT code projects the states on free atoms' orbitals, made orthogonal by Löwdin's method, and our own script averages over energy, so counts and shares are approximate.", "A shell's centre is the mean energy of the middle 80% of its filled states, over all its element's atoms, and its marks are the means around their 10% and 90% points. Its count includes its share of the bonds, so a formally empty shell has one too.", "Energies are from the Fermi level, and states are counted down to −12 eV, or −17 for Ga 4s, Ga 4p, Sn 5s and Sn 5p. A shell may have gaps between its marks, so its centre is a mean and needn't be a level. Weight in a distant band can pull a mark far out, and the centre too.", "Densities of states are of both spins, and are converged to about 5%, except beside narrow peaks and in dips. Those at the Fermi level are averaged over about 0.1 eV, so beside a steep edge they take in its tail.", "The rest of the states lies in shells that aren't named, such as most elements' outer s, or in no orbital, as between the atoms. Most metals' empty p shells aren't projected on, so their neighbours' counts and shares take in part of that weight.", "The empty d shell of Sr is projected on for the shares, and not for the counts.", "The d shell of Sr is wide enough to take in part of the neighbours' states, so its weight at the Fermi level can be too high.", "These states are calculated without spin–orbit coupling, which would split Ir 5d and Sn 5p."], "values": {"filled_shells": {"Ir 5d": {"electrons_per_atom": 8.3, "centre_eV": -2.48, "lower_mark_eV": -4.3, "upper_mark_eV": -1.1}, "Pd 4d": {"electrons_per_atom": 9.4, "centre_eV": -3.15, "lower_mark_eV": -4.4, "upper_mark_eV": -2.1}, "Ga 4s": {"electrons_per_atom": 1.3, "centre_eV": -6.62, "lower_mark_eV": -7.8, "upper_mark_eV": -2.1}, "Ga 4p": {"electrons_per_atom": 2.3, "centre_eV": -2.65, "lower_mark_eV": -4.6, "upper_mark_eV": -0.4}, "Sn 5s": {"electrons_per_atom": 1.4, "centre_eV": -7.92, "lower_mark_eV": -10.2, "upper_mark_eV": -2.9}, "Sn 5p": {"electrons_per_atom": 2.7, "centre_eV": -3.56, "lower_mark_eV": -7.1, "upper_mark_eV": -0.6}}, "states_at_the_fermi_level_per_eV_per_atom": 0.49, "mean_states_per_eV_per_atom_in_ranges_from_the_fermi_level": {"−1.5 to 0 eV": 0.45, "−0.3 to 0 eV": 0.54, "0 to 0.3 eV": 0.48, "0 to 1.5 eV": 0.41}, "shares_at_the_fermi_level_percent": {"Ir 5d": 22, "Ga 4p": 19, "Sn 5p": 18, "Sr 4d": 16, "Pd 4d": 11, "Ga 4s": 3, "Sn 5s": 2, "the rest": 9}, "states_at_the_fermi_level_per_eV_per_atom_of_its_element": {"Sr 4d": 0.39, "Ir 5d": 0.55, "Pd 4d": 0.28, "Ga 4s": 0.072, "Ga 4p": 0.46, "Sn 5s": 0.045, "Sn 5p": 0.44}}, "structure": {"origin_choice": 2, "cell": {"a": 4.55, "c": 10.16}, "sites": [["Sr", "2c", 0.25, 0.25, 0.2354], ["Ir", "2c", 0.25, 0.25, 0.6394], ["Pd", "2a", 0.75, 0.25, 0], ["Ga", "2c", 0.25, 0.25, 0.8822], ["Sn", "2b", 0.75, 0.25, 0.5]], "relaxed_in": "r²SCAN", "starting_structure": "a calculated one from the Open Quantum Materials Database"}, "ground_state": {"method": "r²SCAN", "program": "our DFT code", "energy_above_hull_meV_per_atom": 51, "magnetic_order": "none"}, "notes_on_the_results": {"notes": ["Within 1.5 eV of the Fermi level the density of states, per eV and atom and averaged over about 0.1 eV, is highest (0.68) at the lower end of that range. Within 1.5 eV of the Fermi level it is lowest (0.31) at −1.10 eV."]}, "run_times": {"this_property": ["Our DFT code, r²SCAN single point with density of states, 2 runs (10 atoms, 256 k-points, 1,575-point k-mesh for the density of states): 14 to 16 s each on 16 vCPUs (AMD EPYC).", "Of these, the runs added for the analysis of the shells (methods run: r²SCAN) used 3.7 vCPU-minutes.", "Of these, the runs added for the analysis of the Fermi level (methods run: r²SCAN) used 4.3 vCPU-minutes.", "A calculation may also rest on runs that weren't added for it."]}}